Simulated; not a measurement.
{"formula": "ZnH4C4O4", "space_group": "C2", "property": "orbital make-up of the electronic states", "method": {"name": "r²SCAN, with Löwdin's projections of the states", "program": "our DFT code", "known_error": "In our tests on 61 crystals, our DFT code and VASP agreed within 0.05 eV on a centre and 1 point on a share nine times in ten, but another choice of orbitals often changes a share by 10 to 60% of itself, and typically moves a centre by 0.1 eV, or by 0.3 for an early metal's d and 0.7 for a metal's p."}, "notes": ["Our DFT code projects the states on free atoms' orbitals, made orthogonal by Löwdin's method, and our own script averages over energy, so counts and shares are approximate.", "A shell's centre is the mean energy of the middle 80% of its filled states, over all its element's atoms, and its marks are the means around their 10% and 90% points. Its count includes its share of the bonds, so a formally empty shell has one too.", "What a shell has below the lowest energy that is counted, as in the 2s bands of N, O and F, is left out, so its count can be short.", "In our tests against measurement (in arXiv:1505.05245 and arXiv:2007.11150), r²SCAN put the d states of Zn and Cd 1.6 to 3.2 eV too high.", "Energies are from the valence-band top, and states are counted down to −12 eV, or −17 for Zn 3d. A shell may have gaps between its marks, so its centre is a mean and needn't be a level. Weight in a distant band can pull a mark far out, and the centre too.", "The shares of the highest filled and the lowest empty state are means over any states that are degenerate with them. Those within 0.3 eV can differ, since a flatter band nearby can outweigh that state.", "The rest of the states lies in shells that aren't named, such as most elements' outer s, or in no orbital, as between the atoms. Most metals' empty p shells aren't projected on, so their neighbours' counts and shares take in part of that weight.", "The remaining notes are on the crystal's structure and ground state.", "The gap in r²SCAN is typically 20 to 30% too narrow, by our tests."], "structure": {"cell": {"a": 7.554, "b": 6.092, "c": 6.262, "beta": 108.68}, "sites": [["Zn", "2a", 0, 0, 0], ["H", "4c", 0.1202, 0.3458, 0.683], ["H", "4c", 0.2057, 0.5069, 0.5085], ["C", "4c", 0.0963, 0.4992, 0.5873], ["C", "4c", 0.1301, 0.681, 0.759], ["O", "4c", 0.0042, 0.808, 0.2503], ["O", "4c", 0.2116, 0.2015, 0.0916]], "relaxed_in": "r²SCAN", "starting_structure": "a measured one from the Crystallography Open Database"}, "values": {"filled_shells": {"Zn 3d": {"electrons_per_atom": 9.9, "centre_eV": -3.76, "lower_mark_eV": -5.5, "upper_mark_eV": -2.1}, "H 1s": {"electrons_per_atom": 0.7, "centre_eV": -4.25, "lower_mark_eV": -9.5, "upper_mark_eV": -1.9}, "C 2p": {"electrons_per_atom": 2.5, "centre_eV": -4.52, "lower_mark_eV": -8.3, "upper_mark_eV": -1.6}, "O 2p": {"electrons_per_atom": 4.8, "centre_eV": -2.9, "lower_mark_eV": -7.2, "upper_mark_eV": -0.3}}, "shares_within_0.3_eV_of_the_valence_band_top_percent": {"O 2p": 78, "Zn 3d": 10, "C 2p": 8, "H 1s": 1, "the rest": 2}, "shares_within_0.3_eV_of_the_conduction_band_bottom_percent": {"C 2p": 44, "O 2p": 28, "H 1s": 13, "the rest": 15}, "shares_of_the_highest_filled_state_percent": {"O 2p": 82, "Zn 3d": 11, "C 2p": 5, "the rest": 2}, "shares_of_the_lowest_empty_state_percent": {"C 2p": 40, "O 2p": 24, "H 1s": 14, "the rest": 22}}, "ground_state": {"method": "r²SCAN", "program": "our DFT code", "energy_above_hull_meV_per_atom": 102, "magnetic_order": "none"}, "run_times": {"this_property": ["Our DFT code, r²SCAN single point with density of states (13 atoms, 180 k-points, 1,440-point k-mesh for the density of states): 24 s on 16 vCPUs (AMD EPYC)."]}}